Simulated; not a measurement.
{"formula": "Y4CoGa", "space_group": "C2/c", "property": "magnetic ground state among collinear orders", "method": {"name": "r²SCAN", "program": "dft", "known_error": "On metals of V to Ni other than oxides and halides in our tests, it told rightly whether a magnet has a net moment or is an antiferromagnet in 82 of 96, made strong magnets' net moments 14% too large on average, and gave moments to 13 of 22 that have no magnetic order. Its competing phases and elements may have used any of our builds. Put on one zero, their energies agreed within 0.13 meV per atom in nine of ten, but about one magnetic run in fifty ended in another state."}, "notes": ["The moments are spins alone, and a site's is that within a sphere whose radius is about 0.4 of its atom's shortest bond.", "A label such as Y1 counts that element's sites, in the structure's order.", "r²SCAN puts the magnetic metals Cr, Fe and Co too low in energy beside many of their compounds, so one that has been made can seem unstable, most of all where that element is among its competing phases.", "Plain r²SCAN's moments in the antiferromagnetic metals that we tested were about right where the measured ones are large, but 1 to 2 μB too high where those are about 2 μB or less. Plain r²SCAN also gives moments, small or large, to many metals that have no magnetic order."], "caution": "Some of these results are doubtful; see the notes after them.", "structure": {"cell": {"a": 8.913, "b": 13.146, "c": 6.221, "beta": 120.72}, "sites": [["Y", "8f", 0.1189, 0.1757, 0.0894], ["Y", "8f", 0.211, 0.4347, 0.2997], ["Co", "4e", 0, -0.0009, 0.25], ["Ga", "4e", 0, 0.6321, 0.25]], "relaxed_in": "r²SCAN", "starting_structure": "a calculated one from the Alexandria database"}, "values": {"magnetic_order": "antiferromagnetic", "kind_of_order_is_decided_in_this_method": true, "net_moment_μB_per_formula_unit": 0.0, "site_moments_μB": {"Y1": [0.21, -0.21, 0.17, -0.17], "Y2": [0.18, -0.18, 0.15, -0.15], "Co": [1.2, -1.2]}, "list_of_orders": [{"order": "spins opposed in none of the Co–Co pairs at 3.08 Å and all at 7.66 Å", "energy_meV_per_magnetic_atom": -0.3}, {"order": "the ground state's order (spins opposed in none of the Co–Co pairs at 3.08 Å and half at 7.66 Å)", "energy_meV_per_magnetic_atom": -0.2}, {"order": "parallel spins on Co", "energy_meV_per_magnetic_atom": 0}, {"order": "spins opposed in all of the Co–Co pairs at 3.08 Å and none at 7.66 Å", "energy_meV_per_magnetic_atom": 60}]}, "ground_state": {"method": "r²SCAN", "program": "dft", "energy_above_hull_meV_per_atom": 69}, "notes_on_the_results": {"notes": ["By their coarse meshes of k-points, the list's energies can be several meV off.", "Spins are parallel out to 6.22 Å, and opposed in half of the Co–Co pairs at 7.63 Å and in half at 7.67 Å. The spins form alternating (110) layers, 6.6 Å apart.", "This is the lowest state found from ten collinear starts. The list's distances and energies, per Co, are from rougher runs with fewer k-points, on the structure relaxed from parallel spins. With the two compared states relaxed and with the full k-points, this state lies 32 meV per Co below the state whose large Co spins are parallel. The order that is lowest in the list has no final run to set against this one, so the pattern of the opposed spins is in doubt. The list leaves out further states, from +64 up.", "In its magnetic order, a distortion strains the crystal by up to 2.4% and shifts atoms by up to 0.08 Å, which is averaged out in the structure that is given."]}}